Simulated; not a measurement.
{"formula": "LaPd2As2", "space_group": "I4/mmm", "property": "relaxed structure and ground state", "method": {"name": "r²SCANh", "program": "dft", "in_general": "The crystal is relaxed with density functional theory in a plane-wave PAW code, using r²SCANh, a hybrid of r²SCAN with a tenth of exact exchange, with spin. DFT starts from a learned potential's guess (PET-MAD or PET-OMat) where that lies near the starting structure, and from the starting structure too where the guess goes far. A few collinear magnetic orders are tried wherever a moment survives, and the relaxation keeps the starting symmetry unless such an order lowers it. All this is at 0 K, for perfectly ordered crystals, without zero-point energy, spin–orbit coupling, a Hubbard U or long-range dispersion forces. Here r²SCAN relaxes each crystal first and searches its magnetic orders. r²SCANh then relaxes it again on a coarser k-mesh, and its energy is corrected to the usual mesh by the change that r²SCAN shows between the two. That leaves an error of about 2 meV per atom in an insulator, and up to 20 in a metal. Where both functionals give a crystal no moments and a gap of over 0.15 eV, and r²SCAN shows that the coarser mesh displaces its structure, that is corrected in the same way."}, "notes": ["r²SCANh began from r²SCAN's result, and ran on a coarser k-mesh. Its energy is corrected to the usual mesh by the change that r²SCAN shows between the two, which in a metal leaves it uncertain by 5 to 20 meV per atom."], "structure": {"cell": {"a": 4.341, "c": 10.324}, "sites": [["La", "2a", 0, 0, 0], ["Pd", "4d", 0, 0.5, 0.25], ["As", "4e", 0, 0, 0.3791]], "relaxed_in": "r²SCANh", "starting_structure": "a calculated one from the Materials Project", "before_relaxation": {"space_group": "I4/mmm", "cell": {"a": 4.33, "c": 10.443}, "sites": [["La", "2a", 0, 0, 0], ["Pd", "4d", 0, 0.5, 0.25], ["As", "4e", 0, 0, 0.3796]]}}, "values": {"volume_Å3_per_atom": 19.45, "density_g_per_cm3": 8.56, "formation_energy_eV_per_atom": -1.057, "band_gap_eV": 0.0, "magnetic_order": "none"}, "notes_on_the_results": {"notes": ["Relaxed LaPd₂As₂: space group I4/mmm, 5 atoms in the primitive cell, 19.45 Å³ per atom, 8.56 g/cm³", "Neighbours: La has 8 As at 3.31 Å and 8 Pd at 3.37 Å [2 more As at 3.91 Å]. Pd has 4 As at 2.55 Å, 4 Pd at 3.07 Å and 4 La at 3.37 Å [PdAs₄ tetrahedron, angles 106 to 117°]. As has 1 As at 2.50 Å, 4 Pd at 2.55 Å and 4 La at 3.31 Å.", "Formation energy: −1.057 eV per atom, from double hcp La (space group P6_3/mmc), fcc Pd (space group Fm-3m, ferromagnetic in the lowest state that our search found in r²SCANh, unlike the real metal) and grey As (space group R-3m).", "Magnetism: no moments. No lower state with moments came from a search in r²SCAN, or from a start with high spins in r²SCANh.", "r²SCAN had relaxed the crystal to 19.58 Å³ per atom.", "Band gap (r²SCANh): none, so it is a metal."]}, "run_times": {"this_calculation": ["r²SCAN single point, 7 runs (5 atoms): from 3 s (147 k-points) to 12 s (864 k-points) on 4 vCPUs, summing to 46 s.", "r²SCAN relaxation (5 atoms, 400 k-points, 5 steps): 13 s on 4 vCPUs (Intel Xeon).", "r²SCANh single point, 3 runs (5 atoms, 147 k-points): from 10 min to 68 min (spin-polarised) on 16 vCPUs, summing to 2.3 h.", "r²SCANh relaxation (5 atoms, 147 k-points, 4 steps): 20 min on 16 vCPUs (Intel Xeon).", "Together these used 42 vCPU-hours."]}}